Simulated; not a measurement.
{"formula": "Am(NO3)(SO4)·3H2O", "space_group": "P2_1/m", "property": "band gap", "method": {"name": "HSE06, without phonons or spin–orbit coupling", "program": "our DFT code", "known_error": "We have no test on such magnets, and in our tests on four magnetic dioxides of actinides HSE06 missed the measured gap by 0.3 eV on average."}, "notes": ["With americium this gap may depend on the code: in our one test, of its diiodide, VASP's was 0.4 eV narrower than our DFT code's.", "HSE06's band edges were sought on its k-mesh, at points where the ground state's bands lie at or near their edges, and where its own levels pointed to a narrower gap. So a place that symmetry doesn't fix is usually taken from those bands, and is only rough.", "Spin–orbit coupling, which is left out, splits a partly filled f shell, and may change this gap markedly.", "Coordinates of k are in the reciprocal axes of the conventional cell.", "The remaining notes are on the crystal's structure and ground state.", "Nearly all the compounds of Am from which the hull is built are copies of like elements' compounds, so a missing competing phase is likelier than usual.", "A partly filled 5f shell has several states in r²SCAN, and a calculation can end in one that is up to 0.1 eV per atom above the lowest, with another gap and another ranking of the magnetic orders. In our tests against measurement, r²SCAN bound trivalent americium too weakly, by about 0.8 eV for each Am atom, and tetravalent by 0.4. So it can make americium divalent where it really isn't.", "The ground state's moments on americium are the spins alone, without the orbital moments that spin–orbit coupling brings. In trivalent americium, the usual kind, the orbital moment cancels the spin, so americium may really have no moment.", "r²SCAN puts the filled 5f levels of americium too high and the empty ones too low, so the real gap may be much wider than r²SCAN's, as it was by 1.5 to 2 eV in our tests of three dioxides.", "r²SCAN+rVV10 can choose the wrong magnetic order, or give one to a crystal that really has none."], "caution": "The crystal's structure or ground state is in some doubt; see the notes after the results.", "structure": {"cell": {"a": 6.074, "b": 6.972, "c": 8.869, "beta": 93.73}, "sites": [["N", "2e", 0.1761, 0.25, 0.0226], ["H", "4f", 0.0289, 0.0497, 0.2722], ["H", "4f", 0.1066, 0.5864, 0.4048], ["H", "4f", 0.2792, 0.6367, 0.0553], ["Am", "2e", 0.3417, 0.25, 0.7119], ["S", "2e", 0.5013, 0.25, 0.3803], ["O", "2e", 0.0798, 0.25, 0.1402], ["O", "2e", 0.2783, 0.25, 0.4409], ["O", "2e", 0.6805, 0.25, 0.8849], ["O", "2e", 0.6592, 0.25, 0.5165], ["O", "4f", 0.0208, 0.0493, 0.6609], ["O", "4f", 0.2259, 0.0958, 0.9581], ["O", "4f", 0.4726, 0.5784, 0.7136]], "relaxed_in": "r²SCAN+rVV10", "starting_structure": "a guess, made by putting other elements into another crystal's structure, with its cell estimated from like compounds, by learned potentials and a fit to DFT's volumes"}, "values": {"band_gap_eV": 3.51, "gap_type": "direct", "valence_top_at": "near k = (0.5, 0.39, 0)", "conduction_bottom_at": "near k = (0.5, 0.39, 0)", "least_direct_gap_eV": 3.51, "band_gap_with_spin_orbit_eV": null}, "ground_state": {"method": "r²SCAN+rVV10", "program": "our DFT code", "energy_above_hull_meV_per_atom": 0, "band_gap_eV": 0.73, "band_gap_with_spin_orbit_eV": 0.49, "magnetic_order": "ferromagnetic", "kind_of_order_is_decided_in_this_method": false}, "notes_on_the_results": {"notes": ["Both edges belong to the majority spin.", "The conduction bands are as low at the zone-boundary point k = (0, 0.5, 0), to within 0.01 eV.", "HSE06 with spin–orbit coupling isn't set up here for magnets. The change that the coupling makes in r²SCAN+rVV10 would leave a gap of 3.28 eV, but what it does to this partly filled shell there needn't hold in HSE06.", "The remaining notes are on the crystal's structure and ground state.", "The magnetic order is undecided, since the lowest states are too close to rank with confidence."]}, "run_times": {"this_property": ["Our DFT code, HSE06 single point with band energies, 2 runs (38 atoms, 24 k-points, bands at 6 k-points, spin-polarised): 9.6 to 12 min each on 16 vCPUs (Intel Xeon).", "Our DFT code, PBEsol+U single point, 2 runs (38 atoms, 8 k-points, spin-polarised): 26 to 33 s each on 4 vCPUs (Intel Xeon).", "Our DFT code, PBEsol+U search for the lowest filling of the orbitals (38 atoms, 8 k-points, spin-polarised, light settings): 2.2 min on 4 vCPUs (Intel Xeon).", "Together these used 5.9 vCPU-hours."]}}